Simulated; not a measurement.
{"material": "Lu2Ni3Si5", "space_group": "Ibam (72)", "method": "Plane-wave PAW DFT in our DFT code, on a perfect, fully ordered crystal, which may really be disordered, or stable only at another pressure or temperature. The main method, r²SCAN, relaxed it at 0 K within its space group, and searched its primitive cell for a lower electronic or magnetic state. Its Fermi surface is in r²SCAN, PBEsol, LAK (the meta-GGA of Lebeda, Aschebrock and Kümmel), HSE06 and r²SCAN with spin–orbit coupling, all from that structure and any moments, with no further search. Spin–orbit coupling is left out unless it's named. The interpolated bands were cut into sheets at a row of energies, for a thermal mean at 295 K, and Chambers's formula was summed over the electrons' semiclassical orbits on them, without magnetic breakdown. Except in any section on phonons, the scattering isn't calculated. Every state is assumed to have either the same mean free path λ or the same relaxation time, whose size then cancels from the weak-field Hall coefficient. In r²SCAN, PBEsol, LAK, HSE06 and r²SCAN with spin–orbit coupling the sheets are the program's coarser ones, since the run with the usual ones failed. The Hall tensors for assumed scattering in r²SCAN, PBEsol, LAK, HSE06 and r²SCAN with spin–orbit coupling, at 295 K, and any bands' parts of them, come instead from further runs, in which our own code summed the weak-field limit of Chambers's formula over the sheets' triangles, with no orbits. Those sheets were cut at the usual accuracy, though in PBEsol, LAK, HSE06 and r²SCAN with spin–orbit coupling without the program's optional refinement.", "definitions": "The Hall tensor R is that of E = (R B) × J, and is negative for electrons. Its mean is a third of its trace. The Hall density is 1/|eR|, from that mean, and counts the carriers only for a single round pocket. ρλ is the resistivity times an equal path, and its mean is that of the mean conductivity. The Hall mobility is the size of the mean R over the mean resistivity, so in an anisotropic metal it mixes directions. It's left out where the anisotropy is extreme, or puts it above the mobility for every choice of axes. The ballistic conductance is per area of the named plane. x lies along a, y in the plane of a and b, and z at right angles to both.", "tests": "Our tests, as shares of a Hall tensor's largest component (or of 0.5e-10 m³/C, if that is more), for assumed scattering: in the main method, finer meshes and sheets moved about 4,000 metals' tensors at 0 K by a median 0.3%, about one in 100 by over 10%, and the worst by 56%. Our own sum over the triangles stands in for the orbits where the usual sheets failed, where ρλ differs over tenfold between directions, or where the tensors at 0 and 295 K lie very far apart. In PBEsol, VASP with BoltzTraP2 repeated 131 cells of up to 8 atoms within a median 2.5% for equal paths and 5% for equal times, though a tenth were over about 20% off, and the worst 73%. The finer settings moved the mean transverse magnetoresistance at 100 T nm by a median 0.3% of itself and up to 20%, where it's over 0.001%. HSE06's k-mesh is twice as coarse as the others', and neither it nor the phonons' meshes were tested.", "lab_check": "Our Hall coefficients missed their lab check, which was fixed beforehand for equal paths. In 15 nonmagnetic compounds at room temperature, two of them silicides and none an aluminide, the main method's differed from the measured ones by a median 59%, with one sign wrong, and 5 of 14 elements' signs were wrong too. For equal times the compounds' differed by 57%, with no sign wrong. With the phonons' own scattering they differed by 39%, with no sign wrong, in the 14 that gave a value. Most of the measurements are of films or were read off figures, and three doubtful ones were left out. Other studies of three of our worst misses, which we looked for only afterwards, differ from those used by up to tenfold and lie nearer to ours, so these figures may overstate our errors up to twofold.", "doubts": ["Some of these results are doubtful; see the notes after them."], "with_the_phonons'_scattering": "Its phonons weren't calculated, so its stability is unchecked too.", "Hall_coefficient_at_295_K_for_assumed_scattering_1e-10_m3_C": {"r²SCAN": {"equal_mean_free_paths": {"field along a": 7.11, "field along b": 8.2, "field along c": 9.7, "mean": 8.34}, "equal_relaxation_times": {"field along a": 10.1, "field along b": 9.24, "field along c": 13.5, "mean": 10.9}}, "PBEsol": {"equal_mean_free_paths": {"field along a": 8.08, "field along b": 7.21, "field along c": 8.22, "mean": 7.83}, "equal_relaxation_times": {"field along a": 11.0, "field along b": 9.12, "field along c": 13.1, "mean": 11.1}}, "LAK": {"equal_mean_free_paths": {"field along a": 7.13, "field along b": 7.88, "field along c": 10.2, "mean": 8.4}, "equal_relaxation_times": {"field along a": 10.3, "field along b": 8.74, "field along c": 13.5, "mean": 10.8}}, "HSE06": {"equal_mean_free_paths": {"field along a": 5.23, "field along b": 8.86, "field along c": 11.8, "mean": 8.63}, "equal_relaxation_times": {"field along a": 7.75, "field along b": 8.5, "field along c": 14.3, "mean": 10.2}}, "r²SCAN with spin–orbit coupling": {"equal_mean_free_paths": {"field along a": 7.38, "field along b": 8.23, "field along c": 9.66, "mean": 8.42}, "equal_relaxation_times": {"field along a": 10.2, "field along b": 9.24, "field along c": 13.2, "mean": 10.9}}}, "its_mean_for_equal_paths": {"sign": "All 5 methods with a value have it positive, though they share that assumption.", "range_across_methods_1e-10_m3_C": 0.8, "as_percent_of_their_mean_size": 9.6}, "from_that_mean": {"r²SCAN": {"sign": "as of holes", "Hall_density_1e22_per_cm3": 0.748, "Hall_density_per_atom": 0.107, "Hall_mobility_for_each_nm_of_path_cm2_V_s": 3.61}, "PBEsol": {"sign": "as of holes", "Hall_density_1e22_per_cm3": 0.797, "Hall_density_per_atom": 0.114, "Hall_mobility_for_each_nm_of_path_cm2_V_s": 3.32}, "LAK": {"sign": "as of holes", "Hall_density_1e22_per_cm3": 0.743, "Hall_density_per_atom": 0.107, "Hall_mobility_for_each_nm_of_path_cm2_V_s": 3.64}, "HSE06": {"sign": "as of holes", "Hall_density_1e22_per_cm3": 0.723, "Hall_density_per_atom": 0.104, "Hall_mobility_for_each_nm_of_path_cm2_V_s": 3.76}, "r²SCAN with spin–orbit coupling": {"sign": "as of holes", "Hall_density_1e22_per_cm3": 0.741, "Hall_density_per_atom": 0.106, "Hall_mobility_for_each_nm_of_path_cm2_V_s": 3.63}}, "by_band_in_r²SCAN_for_equal_paths": {"about": "The bands near the Fermi level, upwards in energy, but for those with next to no part. Two that a screw axis sticks together on a face of the zone count as one.", "bands": [{"percent_of_the_conductivity": 1.4, "part_of_the_mean_Hall_coefficient_1e-10_m3_C": 1.1}, {"percent_of_the_conductivity": 56.7, "part_of_the_mean_Hall_coefficient_1e-10_m3_C": 13.1}, {"percent_of_the_conductivity": 37.5, "part_of_the_mean_Hall_coefficient_1e-10_m3_C": -4.31}, {"percent_of_the_conductivity": 4.4, "part_of_the_mean_Hall_coefficient_1e-10_m3_C": -1.52}]}, "magnetoresistance": {"about": "The rise of the resistivity in a field, in % and to no finer than 0.001, for equal paths. It depends only on the field times the path. A mean is over fields and currents along x, y and z. These values have no lab check.", "transverse_mean": {"r²SCAN": {"100 T nm": 4.5, "1000 T nm": 99.0}, "PBEsol": {"100 T nm": 4.7, "1000 T nm": 100.0}, "LAK": {"100 T nm": 4.3, "1000 T nm": 95.0}, "HSE06": {"100 T nm": 4.3, "1000 T nm": 92.0}, "r²SCAN with spin–orbit coupling": {"100 T nm": 4.4, "1000 T nm": 99.0}}, "longitudinal_mean": {"r²SCAN": {"100 T nm": 2.1, "1000 T nm": 34.0}, "PBEsol": {"100 T nm": 2.1, "1000 T nm": 33.0}, "LAK": {"100 T nm": 2.1, "1000 T nm": 34.0}, "HSE06": {"100 T nm": 2.0, "1000 T nm": 34.0}, "r²SCAN with spin–orbit coupling": {"100 T nm": 2.0, "1000 T nm": 34.0}}, "in_r²SCAN_at_100_T_nm": {"field along x": {"current along x": 3.0, "current along y": 5.2, "current along z": 5.4}, "field along y": {"current along x": 5.5, "current along y": 2.0, "current along z": 3.0}, "field along z": {"current along x": 5.2, "current along y": 3.0, "current along z": 1.4}}}, "Fermi_surface": {"r²SCAN": {"rho_lambda_1e-16_ohm_m2": {"along a": 32.4, "along b": 21.5, "along c": 19.1, "mean": 23.1}, "mean_speed_1e5_m_s": 5.49, "ballistic_conductance_1e15_S_m2": {"(001)": 0.362, "(100)": 0.26, "(010)": 0.33, "(110)": 0.296, "(101)": 0.336, "(011)": 0.361, "(111)": 0.343}}, "PBEsol": {"rho_lambda_1e-16_ohm_m2": {"along a": 32.7, "along b": 21.7, "along c": 19.9, "mean": 23.6}, "mean_speed_1e5_m_s": 5.21, "ballistic_conductance_1e15_S_m2": {"(001)": 0.351, "(100)": 0.255, "(010)": 0.327, "(110)": 0.292, "(101)": 0.328, "(011)": 0.35, "(111)": 0.334}}, "LAK": {"rho_lambda_1e-16_ohm_m2": {"along a": 32.4, "along b": 21.5, "along c": 19.0, "mean": 23.1}, "mean_speed_1e5_m_s": 5.45, "ballistic_conductance_1e15_S_m2": {"(001)": 0.364, "(100)": 0.261, "(010)": 0.33, "(110)": 0.295, "(101)": 0.338, "(011)": 0.362, "(111)": 0.343}}, "HSE06": {"rho_lambda_1e-16_ohm_m2": {"along a": 32.8, "along b": 22.0, "along c": 18.3, "mean": 23.0}, "mean_speed_1e5_m_s": 6.68, "ballistic_conductance_1e15_S_m2": {"(001)": 0.374, "(100)": 0.26, "(010)": 0.326, "(110)": 0.294, "(101)": 0.344, "(011)": 0.37, "(111)": 0.349}}, "r²SCAN with spin–orbit coupling": {"rho_lambda_1e-16_ohm_m2": {"along a": 32.6, "along b": 21.6, "along c": 19.2, "mean": 23.2}, "mean_speed_1e5_m_s": 5.44, "ballistic_conductance_1e15_S_m2": {"(001)": 0.361, "(100)": 0.259, "(010)": 0.329, "(110)": 0.294, "(101)": 0.335, "(011)": 0.359, "(111)": 0.341}}}, "at_0_K": {"Hall_coefficient_1e-10_m3_C": {"r²SCAN": {"equal_mean_free_paths": {"field along a": 6.97, "field along b": 10.3, "field along c": 11.2, "mean": 9.48}, "equal_relaxation_times": {"field along a": 11.1, "field along b": 9.84, "field along c": 13.6, "mean": 11.5}}}, "largest_change_of_a_component_with_finer_meshes_and_sheets_in_r²SCAN": {"equal_mean_free_paths": {"1e-10_m3_C": 0.028, "percent_of_the_largest_component": 0.3}, "equal_relaxation_times": {"1e-10_m3_C": 0.046, "percent_of_the_largest_component": 0.3}}}, "copper_calculated_likewise": {"Hall_coefficient_at_295_K_1e-10_m3_C": {"with_the_phonons'_scattering": {"r²SCAN": -0.399, "PBEsol": -0.389, "RPBE": -0.477}, "equal_mean_free_paths": {"r²SCAN": -0.357, "PBEsol": -0.358, "LAK": -0.35, "HSE06": -0.375}, "equal_relaxation_times": {"r²SCAN": -0.452, "PBEsol": -0.453, "LAK": -0.444, "HSE06": -0.472}}, "transverse_magnetoresistance_at_100_T_nm_percent": {"r²SCAN": 0.027, "PBEsol": 0.027, "LAK": 0.027, "HSE06": 0.028}}, "structure_in_r²SCAN": {"conventional_cell": {"lengths_A": [9.5142, 10.86, 5.5568], "angles_deg": [90.0, 90.0, 90.0]}, "primitive_vectors_A": [[-4.7571, 5.43, 2.7784], [4.7571, -5.43, 2.7784], [4.7571, 5.43, -2.7784]], "fractional_sites": [["Lu", 0.3684, 0.2352, 0.6035], ["Lu", 0.6316, 0.7648, 0.3965], ["Lu", 0.8684, 0.2648, 0.1332], ["Lu", 0.1316, 0.7352, 0.8668], ["Ni", 0.25, 0.25, 0.0], ["Ni", 0.75, 0.75, 0.0], ["Ni", 0.6343, 0.115, 0.7493], ["Ni", 0.3657, 0.885, 0.2507], ["Ni", 0.1343, 0.385, 0.5194], ["Ni", 0.8657, 0.615, 0.4806], ["Si", 0.25, 0.75, 0.5], ["Si", 0.75, 0.25, 0.5], ["Si", 0.4842, 0.25, 0.2342], ["Si", 0.0158, 0.25, 0.7658], ["Si", 0.5158, 0.75, 0.7658], ["Si", 0.9842, 0.75, 0.2342], ["Si", 0.1069, 0.1532, 0.2601], ["Si", 0.8931, 0.8468, 0.7399], ["Si", 0.6069, 0.3468, 0.9538], ["Si", 0.3931, 0.6532, 0.0462]]}, "notes_on_the_results": {"doubts": ["In HSE06 the program warned of a possible lower state, with a gap or unpaired spins, though true metals can get that warning too. None was searched for."]}, "run_times": ["relaxation of the crystal in our DFT code, with no result as it ran out of memory: 2,025 s on 32 vCPUs (Intel Xeon).", "r²SCAN relaxation of the crystal, with a search for lower electronic states, in our DFT code (20 atoms): 158 s on one H100.", "r²SCAN Fermi sheets at 295 K, with their orbits in a magnetic field, in our DFT code, in which at least one calculation stopped for want of memory: 640 s on 16 vCPUs (Intel Xeon).", "r²SCAN Fermi sheets at 295 K, with their orbits in a magnetic field, in our DFT code (20 atoms): 198 s on 16 vCPUs (AMD EPYC).", "r²SCAN Fermi sheets at 0 K, with their orbits in a magnetic field, in our DFT code, 2 runs (20 atoms): 104 to 606 s each on 16 vCPUs (AMD EPYC, Intel Xeon).", "PBEsol Fermi sheets at 295 K, with their orbits in a magnetic field, in our DFT code, in which at least one calculation stopped for want of memory: 748 s on 16 vCPUs (Intel Xeon).", "PBEsol Fermi sheets at 295 K, with their orbits in a magnetic field, in our DFT code (20 atoms): 237 s on 16 vCPUs (AMD EPYC 9755).", "LAK Fermi sheets at 295 K, with their orbits in a magnetic field, in our DFT code, in which at least one calculation stopped for want of memory: 554 s on 16 vCPUs (Intel Xeon).", "LAK Fermi sheets at 295 K, with their orbits in a magnetic field, in our DFT code (20 atoms): 385 s on 16 vCPUs (Intel Xeon).", "HSE06 Fermi sheets at 295 K, with their orbits in a magnetic field, in our DFT code, in which at least one calculation stopped for want of memory: 2,121 s on 16 vCPUs (Intel Xeon).", "HSE06 Fermi sheets at 295 K, with their orbits in a magnetic field, in our DFT code (20 atoms): 298 s on 16 vCPUs (Intel Xeon).", "r²SCAN with spin–orbit coupling Fermi sheets at 295 K, with their orbits in a magnetic field, in our DFT code, in which at least one calculation stopped for want of memory, 2 runs: 229 to 234 s each on 16 vCPUs (AMD EPYC).", "r²SCAN with spin–orbit coupling Fermi sheets at 295 K, with their orbits in a magnetic field, in our DFT code (20 atoms): 606 s on 32 vCPUs (Intel Xeon).", "r²SCAN Fermi sheets at 295 K, for the sum over their triangles, in our DFT code (20 atoms): 1,217 s on 16 vCPUs (AMD EPYC).", "PBEsol Fermi sheets at 295 K, for the sum over their triangles, in our DFT code (20 atoms): 227 s on 16 vCPUs (AMD EPYC).", "LAK Fermi sheets at 295 K, for the sum over their triangles, in our DFT code (20 atoms): 180 s on 16 vCPUs (AMD EPYC).", "HSE06 Fermi sheets at 295 K, for the sum over their triangles, in our DFT code (20 atoms): 1,053 s on 16 vCPUs (AMD EPYC).", "r²SCAN with spin–orbit coupling Fermi sheets at 295 K, for the sum over their triangles, in our DFT code, in which at least one calculation stopped for want of memory: 406 s on 16 vCPUs (Intel Xeon).", "r²SCAN with spin–orbit coupling Fermi sheets at 295 K, for the sum over their triangles, in our DFT code (20 atoms): 364 s on 32 vCPUs (AMD EPYC)."]}